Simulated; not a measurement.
{"formula": "Ti2Au2Ga", "space_group": "Cmmm", "property": "magnetic moments under pressure", "method": {"name": "r²SCAN, from cells of slightly less and more volume with the shape and atoms relaxed, at 0 K", "program": "dft", "known_error": "In our tests of r²SCAN on three strongly magnetic metals, the net moment's fall with pressure was within 12% of the measured one in two of them, but three times too small in YFe₂, and in 29 crystals whose d ln m/d ln V was 1 or more, another meta-GGA found no magnetic order in half, and typically differed by a factor of two in the rest."}, "notes": ["The values leave out spin–orbit coupling.", "The remaining notes are on the crystal's structure and ground state.", "r²SCAN can give a metal moments that are too large, or that the real one lacks, and can choose the wrong order."], "caution": "Some of these results are doubtful; see the notes after them.", "structure": {"cell": {"a": 2.891, "b": 20.221, "c": 2.874}, "sites": [["Ti", "4i", 0, 0.0928, 0], ["Au", "4j", 0, 0.3116, 0.5], ["Ga", "2c", 0.5, 0, 0.5]], "relaxed_in": "r²SCAN", "starting_structure": "a calculated one from the Alexandria database"}, "values": {"log_moment_slope_with_log_volume": 1.55, "hydrostatic_bulk_modulus_GPa": 128}, "ground_state": {"method": "r²SCAN", "program": "dft", "energy_above_hull_meV_per_atom": 92, "magnetic_order": "antiferromagnetic"}, "notes_on_the_results": {"notes": ["With 2% less and more volume (steps of 0.02 in ln V), and the shape and atoms relaxed, in the same magnetic order, the pressure changes by +2.70 and −2.44 GPa, which is a bulk modulus of 128 GPa. Each 1% of volume changes a by 0.38%, b by 0.21% and c by 0.40%.", "The integral of the spin density's size, which is 0.22 μB per atom, changes by −3.12% when squeezed and by +3.09% when stretched, so d ln m/d ln V is 1.55.", "In this method a strain lowers the structure's energy, so it is mechanically unstable, and these results are for it with its symmetry kept.", "The remaining notes are on the crystal's structure and ground state.", "In its magnetic order, a distortion shifts atoms by up to 0.01 Å, which is averaged out in the structure that is given."]}, "run_times": {"this_property": ["r²SCAN relaxation in a fixed cell, 9 runs (20 atoms, 264 k-points, spin-polarised): from 98 s (2 steps) to 3.7 min (3 steps) on 16 vCPUs, summing to 27 min."]}}